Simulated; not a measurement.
{"formula": "Ni2CoSbO6", "space_group": "P1", "property": "Bader charges", "method": {"name": "r²SCAN+U (U = 2.4 eV on Ni and 2.3 eV on Co), with Bader's analysis of the density", "program": "our DFT code", "known_error": "In our tests on over 100 crystals, our DFT code's and VASP's mean charges of an element differed by 0.01 e in the median, and by about 0.3 e at most, in perchlorates, where our DFT code's match a calculation with all the electrons."}, "notes": ["A Bader charge is not an oxidation state: in a salt it's usually smaller, and in an alloy it also counts how the atoms share the space.", "Our own script averages the atoms' charges, and gives any maximum of the density on a bond between two like atoms of a non-metal or metalloid to those atoms.", "The values leave out spin–orbit coupling.", "The remaining notes are on the crystal's structure and ground state.", "In our tests on oxides, the gap in r²SCAN with a U missed measured ones by 0.5 eV on average, and was about as often too wide as too narrow.", "r²SCAN+U can choose the wrong magnetic order, or give one to a crystal that really has none."], "structure": {"cell": {"a": 5.073, "b": 5.128, "c": 5.429, "alpha": 90.69, "beta": 117.16, "gamma": 119.72}, "sites": [["Ni", "1a", 0, 0, 0], ["Ni", "1a", 0.0108, 0.5026, 0.5168], ["Co", "1a", 0.5968, 0.7965, 0.3873], ["Sb", "1a", 0.6035, 0.2996, 0.9046], ["O", "1a", 0.1001, 0.4092, 0.1929], ["O", "1a", 0.1164, 0.1996, 0.7015], ["O", "1a", 0.5022, 0.9138, 0.6949], ["O", "1a", 0.5001, 0.0958, 0.1958], ["O", "1a", 0.7793, 0.699, 0.1957], ["O", "1a", 0.7861, 0.5869, 0.7043]], "relaxed_in": "r²SCAN+U (U = 2.4 eV on Ni and 2.3 eV on Co)", "starting_structure": "a calculated one from the Alexandria database"}, "values": {"mean_charges_e": {"Ni": 1.33, "Co": 1.77, "Sb": 3.02, "O": -1.24}, "mean_basin_volumes_Å3": {"Ni": 8.8, "Co": 7.9, "Sb": 9.1, "O": 11.5}}, "ground_state": {"method": "r²SCAN+U", "program": "our DFT code", "energy_above_hull_meV_per_atom": 65, "magnetic_order": "antiferromagnetic", "kind_of_order_is_decided_in_this_method": false}, "run_times": {"this_property": ["Our DFT code, r²SCAN+U single point with Bader charges (20 atoms, 192 k-points, spin-polarised): 1.9 min on 16 vCPUs (AMD EPYC)."]}}